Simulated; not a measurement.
{"formula": "HfTiO4", "space_group": "I4_1/a", "property": "point defect", "of": {"defect": "Nb on Hf's site"}, "method": {"name": "DD-RSH-CAM supercell at one k-point, with the atoms held where r²SCAN left them after a search in PBEsol, and corrected for its size", "program": "VASP 6.6.1, with our DFT code for the band gap and the permittivities, and pydefect 0.10.1 for the correction", "known_error": "Seventeen donors' levels were 0.19 eV from measured ones on average, but the six deeper than 0.1 eV were 0.4 off and the worst 1.7."}, "notes": ["Charges from +1 to −1 were calculated, in a supercell of 96 atoms whose images lie 9.9 Å apart. There, at one mean-value k-point, away from Γ, VASP relaxed ten defect structures with PBEsol, and then, with r²SCAN, the best at each charge that the defect held. A relaxation stops, often at its first step in the second functional, once it is predicted to gain under 4 meV more in the first or 8 meV in the second, and that gain is counted. One that runs out of steps may have up to 50 meV left. The size correction (after Kumagai and Oba) uses a static permittivity of 16 to 34 by axis.", "Where Nb has a partly filled d or f shell, its levels are less sure, since its structures and spins come from semilocal functionals, and a hybrid too can misplace such a shell.", "Each charge's spin was chosen at a k-point that splits degenerate levels, and in PBEsol unless another came close there, so a higher one may be the true one. Only the nearest neighbours are listed, so longer bonds may be left out.", "The remaining notes are on the crystal's structure and ground state.", "In a wide-gap oxide of Ti, V, Nb, Ta, Mo or W, the gap in r²SCAN is typically 0 to 15% below the measured edge of absorption, by our tests."], "caution": "Some of these results are doubtful; see the notes after them.", "values": {"host_band_gap_eV": 5.96, "stable_charges": null, "transition_levels": [{"charges": "+1/0", "above_valence_band_eV": 3.72, "below_conduction_band_eV": 2.24}, {"charges": "0/-1", "above_valence_band_eV": null, "below_conduction_band_eV": null}]}, "structure": {"origin_choice": 2, "cell": {"a": 4.944, "c": 10.421}, "sites": [["Hf", "4a", 0, 0.25, 0.125], ["Ti", "4b", 0, 0.25, 0.625], ["O", "16f", 0.1862, 0.0172, 0.2885]], "relaxed_in": "r²SCAN", "starting_structure": "a calculated one from the Alexandria database"}, "ground_state": {"method": "r²SCAN", "program": "our DFT code", "energy_above_hull_meV_per_atom": 19, "magnetic_order": "none"}, "notes_on_the_results": {"notes": ["VASP then ran DD-RSH-CAM on three of the defect's structures and on the perfect cell, with the atoms held. Those are the states that were stable in r²SCAN or might become so, with any other spin that lay lowest in PBEsol but that neither of the two could hold, and the hybrid hasn't tested any other charge. The valence-band top is the perfect cell's highest level, moved by r²SCAN's step from its k-point to the true top, and the gap of 6.0 eV is DD-RSH-CAM's by our DFT code. These values leave out spin–orbit coupling, which hardly changes the ground state's gap. DD-RSH-CAM's share of exact exchange falls from 100% at short range to 19% at long range, which is the inverse of the crystal's electronic permittivity, and is half way between at 0.3 Å. Where a band edge is made of d levels whose shell isn't full, DD-RSH-CAM's gap can be far too wide: by 1 to 3 eV in the monoxides from MnO to NiO (Liu et al., 2020, J. Phys.: Condens. Matter 32, 015502). In our tests it is 0.7 eV too wide in TiO₂, whose shell is empty, and in LiCoO₂, whose cobalt has no moment, it is 6.5 eV where HSE06 gives 4.2.", "The study in r²SCAN has these doubts. At a charge of −1, but for the move of the conduction-band bottom to HSE06's, electrons are bound hardly more deeply than in the perfect crystal, if at all, and may lie on the host. So that charge isn't counted. Whether a charge more negative than 0 is stable isn't known, since that turns on an energy that this method can't give. The hybrid ran only on its structures, so a level beside a charge of −1 isn't settled here either.", "As the Fermi level rises through the gap, the defect's charge seems to go from +1 to 0, then −1. (+1/0) lies 3.72 eV above the valence-band top and 2.24 eV below the conduction-band bottom. (0/−1) isn't settled, and came out 5.91 eV above the valence-band top and 0.06 eV below the conduction-band bottom.", "Counting from the valence-band top, the study from r²SCAN's energies, in HSE06's gap of 5.0 eV, has (+1/0) at 3.46 eV; (0/−1) at 4.58 eV. That puts (+1/0) 1.51 eV and (0/−1) 0.38 eV below HSE06's conduction-band bottom. Not all of that study's levels are settled.", "At a charge of +1, it has 8 O at 2.04 to 2.23 Å, where Hf had 8 O at 2.13 to 2.25 Å. At a charge of 0, with one unpaired electron and 90% of the atoms' spin on one Nb, it has 8 O at 2.14 to 2.23 Å, where Hf had 8 O at 2.13 to 2.25 Å. At a charge of −1, it has 8 O at 2.12 to 2.25 Å, where Hf had 8 O at 2.13 to 2.25 Å.", "At a charge of −1, DD-RSH-CAM leaves a force of 0.9 eV/Å, net of any in the perfect cell, on an atom, so that state might gain up to some tenths of an eV by relaxing."]}, "run_times": {"this_property": ["Our DFT code, r²SCAN DFPT permittivity and Born charges with their ground state (12 atoms, 75 k-points, further k-points of its own for the field's response): 7 s on 16 vCPUs (AMD EPYC).", "Our DFT code, RPA@r²SCAN dielectric matrix at one q-point with its ground state (12 atoms, 9 k-points, 1,143 empty bands, 150 eV screening cutoff): 20 s on 16 vCPUs (AMD EPYC).", "Our DFT code, DD-RSH-CAM single point (12 atoms, 4×4×4 k-mesh): 26 s on 16 vCPUs (AMD EPYC).", "Our DFT code, DD-RSH-CAM's screened stand-in single point with band energies (12 atoms, 4×4×4 k-mesh, bands at 3 k-points): 47 s on 16 vCPUs (AMD EPYC).", "Our DFT code, r²SCAN single point (12 atoms, 75 k-points): 7 s on 4 vCPUs (Intel Xeon).", "Our DFT code, HSE06 single point with band energies (12 atoms, 4×4×4 k-mesh, bands at 3 k-points): 39 s on 16 vCPUs (AMD EPYC).", "Our DFT code, r²SCAN single point with band energies (12 atoms, 147 k-points, bands at 4 k-points): 9 s on 4 vCPUs (AMD EPYC).", "Our DFT code, r²SCAN DFPT Γ-point phonons, permittivity and Born charges with their ground state (12 atoms, 75 k-points, further k-points of its own for the field's response): 19 s on 16 vCPUs (AMD EPYC).", "pydefect, finite-size charge corrections, 12 runs: 3 to 5 s each on 4 vCPUs, summing to 45 s.", "Its runs, timed or not, include those on the perfect crystal, and the semilocal search for the defect's structures."]}}